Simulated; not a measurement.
{"formula": "Ag3NSeO3", "space_group": "R3c", "property": "point defect", "of": {"defect": "C on N's site"}, "method": {"name": "HSE06 supercell at one k-point, with the atoms held where r²SCAN left them after a search in PBEsol, and corrected for its size", "program": "VASP 6.6.1, with our DFT code for the band gap and the permittivities, and pydefect 0.10.1 for the correction", "known_error": "Only two deep acceptors' levels were checked, which were 0.06 and 0.13 eV deeper than measured."}, "notes": ["Charges from +3 to −1 were calculated, in a supercell of 64 atoms whose images lie 10.5 Å apart. There, at one mean-value k-point, away from Γ, VASP relaxed 15 defect structures with PBEsol, and then, with r²SCAN, the best at each charge that the defect held. A relaxation stops, often at its first step in the second functional, once it is predicted to gain under 4 meV more in the first or 8 meV in the second, and that gain is counted. One that runs out of steps may have up to 50 meV left. The size correction (after Kumagai and Oba) uses a static permittivity of 8.1 to 10.6 by axis.", "Each charge's spin was chosen at a k-point that splits degenerate levels, and in PBEsol unless another came close there, so a higher one may be the true one. Only the nearest neighbours are listed, so longer bonds may be left out.", "The remaining notes are on the crystal's structure and ground state.", "r²SCAN puts Cu's and Ag's filled d levels too high, so such a compound's gap is typically 0.8 to 1.5 eV too narrow, and can close."], "caution": "Some of these results are doubtful; see the notes after them.", "values": {"host_band_gap_eV": 1.85, "stable_charges": [1, 0, -1], "transition_levels": [{"charges": "+1/0", "above_valence_band_eV": 0.31, "below_conduction_band_eV": 1.55}, {"charges": "0/-1", "above_valence_band_eV": 1.19, "below_conduction_band_eV": 0.66}]}, "structure": {"cell": {"a": 8.462, "c": 11.555}, "sites": [["Ag", "18b", 0.0609, 0.2614, 0], ["N", "6a", 0, 0, 0.068], ["Se", "6a", 0, 0, 0.2174], ["O", "18b", 0.0733, 0.2086, 0.2726]], "relaxed_in": "r²SCAN", "starting_structure": "a measured one from the Crystallography Open Database"}, "ground_state": {"method": "r²SCAN", "program": "our DFT code", "energy_above_hull_meV_per_atom": 327, "magnetic_order": "none"}, "notes_on_the_results": {"notes": ["VASP then ran HSE06 on four of the defect's structures and on the perfect cell, with the atoms held. Those are the states that were stable in r²SCAN or might become so, and the hybrid hasn't tested any other charge. The valence-band top is the perfect cell's highest level, moved by r²SCAN's step from its k-point to the true top, and the gap of 1.9 eV is HSE06's by our DFT code.", "As the Fermi level rises through the gap, the defect's charge goes from +1 to 0, then −1. (+1/0) lies 0.31 eV above the valence-band top and 1.55 eV below the conduction-band bottom. (0/−1) lies 1.19 eV above the valence-band top and 0.66 eV below the conduction-band bottom.", "Counting from the valence-band top, the study from r²SCAN's energies, in the same gap, has (+1/0) at 0.64 eV; (0/−1) at 1.25 eV.", "At a charge of −1, it has 1 Se at 1.81 Å and 3 Ag at 2.09 Å, where N had 1 Se at 1.73 Å and 3 Ag at 2.15 Å. At a charge of 0, with one unpaired electron and 55% of the atoms' spin on one C and one Ag, it has 1 Se at 1.85 Å and 3 Ag at 2.08 Å, where N had 1 Se at 1.73 Å and 3 Ag at 2.15 Å. At a charge of +1, with two unpaired electrons and 69% of the atoms' spin on one C and three Ag, it has 1 Se at 1.89 Å and 3 Ag at 2.08 Å, where N had 1 Se at 1.73 Å and 3 Ag at 2.15 Å.", "At a charge of +1, HSE06 leaves a force of 1.1 eV/Å, net of any in the perfect cell, on an atom, so that state might gain up to some tenths of an eV by relaxing."]}, "run_times": {"this_property": ["Our DFT code, r²SCAN single point (16 atoms, 50 k-points): 12 s on 4 vCPUs (AMD EPYC).", "Our DFT code, HSE06 single point (16 atoms, 80 k-points): 56 s on 16 vCPUs (AMD EPYC).", "Our DFT code, r²SCAN single point with band energies (16 atoms, 108 k-points, bands at 4 k-points): 10 s on 4 vCPUs (AMD EPYC).", "Our DFT code, r²SCAN DFPT Γ-point phonons, permittivity and Born charges with their ground state (16 atoms, 108 k-points, further k-points of its own for the field's response): 1.9 min on 16 vCPUs (AMD EPYC).", "pydefect, finite-size charge corrections, 24 runs: 2 to 3 s each on 4 vCPUs, summing to 58 s.", "Its runs, timed or not, include those on the perfect crystal, and the semilocal search for the defect's structures."]}}